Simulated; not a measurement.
{"formula": "SrMo2O4(AsO4)2", "space_group": "P2_1/c", "property": "Seebeck coefficient against doping and temperature", "of": {"carriers": "holes"}, "method": {"name": "Boltzmann equation at a constant relaxation time, on HSE06's bands with spin–orbit coupling, as our own script fitted them to its levels and r²SCAN's", "program": "The DFT code and BoltzTraP2 26.3.1", "known_error": "In our only tests with gaps over 1 eV in r²SCAN, on three oxides and TiCoSb, whose gaps reach 2.2 eV, it fell short of all 14 measured coefficients, typically by a third."}, "notes": ["BoltzTraP2 interpolated the bands from 129 k-points that symmetry leaves distinct, and misses further points near the edges by about 2 meV.", "Each mass is that of one parabolic band with as many holes and the same conductivity or Seebeck coefficient.", "The values without an axis are for grains of all orientations side by side. In so low a symmetry the axes are the conductivity's principal ones, which are found anew at each doping and temperature.", "While one sign of carrier conducts, the coefficient depends on how the relaxation time changes with energy, and not on its length. The second set of values has scattering in proportion to the density of states, which in doped crystals missed measurements by more, nearly always falling short, and sometimes had the wrong sign.", "Doping only moves the Fermi level in the static crystal's bands, which is crude at 10²¹ per cm³. Phonon drag and polarons are left out, and whether the crystal can be so doped or so heated isn't calculated.", "The remaining notes are on the crystal's structure and ground state.", "In a wide-gap oxide of Ti, V, Nb, Ta, Mo or W, the gap in r²SCAN is typically 0 to 15% below the measured edge of absorption, by our tests."], "caution": "Some of these results are doubtful; see the notes after them.", "values": {"net_doping_per_cm3": [1e+18, 1e+19, 1e+20, 1e+21], "seebeck_coefficient_microvolt_per_K": {"300 K": [761, 562, 364, 162], "600 K": [812, 614, 415, 217], "900 K": [853, 655, 456, 260]}, "seebeck_coefficient_with_scattering_by_density_of_states_microvolt_per_K": {"300 K": [748, 550, 351, 152], "600 K": [807, 609, 410, 214], "900 K": [849, 651, 453, 256]}, "seebeck_coefficient_by_axis_microvolt_per_K": {"best conducting": {"300 K": [760, 562, 363, 159], "600 K": [790, 592, 393, 191], "900 K": [829, 630, 432, 238]}, "second": {"300 K": [751, 552, 354, 152], "600 K": [795, 596, 398, 198], "900 K": [910, 712, 513, 310]}, "third": {"300 K": [788, 590, 391, 193], "600 K": [885, 687, 489, 295], "900 K": [829, 631, 432, 234]}}, "conductivity_over_relaxation_time_1e18_per_ohm_m_s": {"300 K": [0.0026, 0.026, 0.25, 2.3], "600 K": [0.0017, 0.017, 0.17, 1.6], "900 K": [0.0014, 0.014, 0.14, 1.3]}, "conductivity_over_relaxation_time_by_axis_1e18_per_ohm_m_s": {"best conducting": {"300 K": [0.0039, 0.039, 0.39, 3.6], "600 K": [0.0024, 0.024, 0.24, 2.2], "900 K": [0.0017, 0.017, 0.17, 1.6]}, "second": {"300 K": [0.0027, 0.027, 0.27, 2.3], "600 K": [0.0016, 0.016, 0.16, 1.5], "900 K": [0.0012, 0.012, 0.12, 1.2]}, "third": {"300 K": [0.0011, 0.011, 0.11, 1.0], "600 K": [0.0011, 0.011, 0.11, 1.1], "900 K": [0.0012, 0.012, 0.12, 1.1]}}, "fermi_level_below_the_valence_band_top_eV": {"300 K": [-0.18, -0.12, -0.06, 0.0], "600 K": [-0.41, -0.29, -0.17, -0.04], "900 K": [-0.65, -0.47, -0.29, -0.1]}, "conductivity_mass_in_electron_masses": {"300 K": [11, 11, 11, 12], "600 K": [16, 16, 17, 18], "900 K": [21, 21, 21, 22]}, "seebeck_mass_in_electron_masses": {"300 K": [7.9, 7.9, 7.8, 6.8], "600 K": [5.9, 5.9, 5.9, 5.6], "900 K": [5.4, 5.4, 5.4, 5.3]}, "highest_power_factor_over_relaxation_time_1e10_W_per_m_K2_s": {"300 K": 6.3, "600 K": 7.5, "900 K": 8.7}, "doping_at_that_power_factor_per_cm3": {"300 K": 7e+20, "600 K": 1e+21, "900 K": 1e+21}, "seebeck_coefficient_at_that_power_factor_microvolt_per_K": {"300 K": 196, "600 K": 217, "900 K": 260}, "gap_of_these_bands_eV": 4.33}, "structure": {"cell": {"a": 6.581, "b": 6.876, "c": 10.543, "beta": 91.63}, "sites": [["Sr", "2a", 0, 0, 0], ["Mo", "4e", 0.2517, 0.0454, 0.6647], ["As", "4e", 0.2428, 0.041, 0.3454], ["O", "4e", 0.0477, 0.6198, 0.8405], ["O", "4e", 0.2125, 0.6787, 0.0963], ["O", "4e", 0.2243, 0.185, 0.4728], ["O", "4e", 0.2432, 0.1474, 0.2016], ["O", "4e", 0.2575, 0.5102, 0.3222], ["O", "4e", 0.4615, 0.5899, 0.8603]], "relaxed_in": "r²SCAN", "starting_structure": "a calculated one from the Materials Project"}, "ground_state": {"method": "r²SCAN", "program": "dft", "energy_above_hull_meV_per_atom": 23, "magnetic_order": "none"}, "notes_on_the_results": {"notes": ["The holes are so heavy that they may hop rather than move in bands, which the calculation assumes.", "The bands are r²SCAN's, corrected by a fit to HSE06's own levels at 35 k-points. Near the edges the fit misses a point that is left out of it by about 7 meV, on average.", "The bands have a gap of 4.33 eV, against a gap of 3.13 eV in r²SCAN with spin–orbit coupling.", "Within 0.3 eV of their top, the valence bands have maxima at the zone-boundary point k = (0, 0.5, 0.5) (one valley, shared by 2 bands), at the zone-boundary point k = (0, 0, 0.5) (one valley, 0.13 eV lower), at a point near k = (0.5, 0.18, 0) (one valley, 0.17 eV lower) and at the zone-boundary point k = (0.5, 0, 0) (one valley, 0.29 eV lower). Here k is in the reciprocal axes of the conventional cell. Near the valence band's top the fit misses one of HSE06's own levels by 31 meV, so a valley there may be only the fit's, and the holes' masses and coefficients may be well off. Valleys with a barrier of under 15 meV between them count as one.", "The highest power factor is sought among the dopings of 10¹⁷ to 10²¹ per cm³ that give the coefficient the carriers' own sign, and leave the Fermi level within 0.5 eV of the gap. At 600 and 900 K it is still rising at one of those limits."]}, "run_times": {"this_property": ["r²SCAN+SOC single point with band energies, 6 runs (34 atoms, 24 k-points): from 22 s (bands at 5 k-points) to 72 s (bands at 49 k-points) on 16 vCPUs (AMD EPYC), summing to 5.2 min.", "Gaussian-process model of a hybrid's correction to the bands, 3 runs: 1 to 2 s each on 4 vCPUs (AMD EPYC), summing to 5 s.", "HSE06+SOC single point with band energies, 5 runs (34 atoms, 8 k-points, bands at 6 k-points, light settings): 94 s to 2.7 min each on 32 vCPUs, summing to 9.5 min.", "BoltzTraP2, band interpolation and Boltzmann transport (34 atoms, 31 bands, 129 irreducible k-points): 5 s on 4 vCPUs (AMD EPYC).", "BoltzTraP2, band interpolation and search for valleys (34 atoms, 31 bands, 129 irreducible k-points): 2 s on 4 vCPUs (AMD EPYC).", "Together these used 6.5 vCPU-hours."]}}